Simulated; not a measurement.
{"formula": "CaF2", "space_group": "Fm-3m", "property": "the electronic and static permittivities, Born charges and optical vibrations at Γ", "method": {"name": "the dielectric response, starting from the crystal as relaxed in r²SCAN+rVV10", "program": "our DFT code", "run_in": "r²SCAN+rVV10", "as_run": ["Our DFT code calculated the response to a field by perturbation theory in r²SCAN, and the vibrations at Γ from displacements in r²SCAN+rVV10, for the relaxed crystal."], "by_quantity": ["birefringence: r²SCAN, of the electrons alone, at long wavelengths; in size", "electronic permittivity: r²SCAN", "refractive index: r²SCAN, of the electrons alone, at long wavelengths"], "in_general": "Perturbation theory gives the electronic permittivity and, except in most magnets, the Born charges. Where it can't take the ground state's functional, another stands in. Harmonic vibrations give the ions' part. Against measurements, r²SCAN's electronic permittivity was typically 5% off (HSE06's 2%), at worst 31% high or 66% low, and the top frequency 3%. Across 120 crystals, r²SCAN's static permittivity was typically 4% off below 20, and 21% above. Our DFT code gives the electrons' response and force constants. A repeat uses VASP. Our own scripts take slopes where runs give only forces or Berry phases, impose symmetry and sum rules, find the modes, and apply Gonze and Lee's formulas."}, "notes": ["Our DFT code calculated the response to a field by perturbation theory in r²SCAN, and the vibrations at Γ from displacements in r²SCAN+rVV10, for the relaxed crystal."], "values": {"electronic_permittivity": "2.2 (in r²SCAN)", "static_permittivity": 6.9, "refractive_index": "1.483 (in r²SCAN)", "birefringence": "0 (in r²SCAN)", "lowest_optical_vibration_at_Γ_in_cm⁻¹": 272, "highest_vibration_at_Γ_without_the_longitudinal_shift_in_cm⁻¹": 334, "highest_vibration_at_Γ_with_the_longitudinal_shift_in_cm⁻¹": 483}, "structure": {"cell": {"a": 5.417}, "sites": [["Ca", "4a", 0, 0, 0], ["F", "8c", 0.25, 0.25, 0.25]], "relaxed_in": "r²SCAN+rVV10", "starting_structure": "a measured one from the Crystallography Open Database"}, "notes_on_the_results": {"notes": ["Electronic permittivity ε∞, with the ions held: 2.20. Well below the gap and above the vibrations, the mean gives a refractive index of 1.483.", "Born charges in e, as means over directions: Ca +2.35, F −1.17.", "Static permittivity, with the ions free and the cell held: 6.95. The ions' part comes from the vibration at 272 cm⁻¹, whose kinetic energy is 51% F and 49% Ca.", "Optical vibrations at Γ, without the longitudinal shift, in cm⁻¹: 272* (×3), 334 (×3). Those marked * are infrared-active. The lowest one's kinetic energy is 51% F and 49% Ca, and the highest one's 100% F. With the field that a long polar wave brings, the highest frequency in any direction is 483 cm⁻¹, and that vibration's kinetic energy is 51% F and 49% Ca."]}, "run_times": {"this_calculation": ["Our DFT code, r²SCAN+rVV10 finite-difference Γ-point phonons with their ground state (3 atoms, 6×6×6 k-mesh): 84 s on 4 vCPUs (Intel Xeon).", "Our DFT code, r²SCAN DFPT permittivity and Born charges with their ground state (3 atoms, 6×6×6 k-mesh): 15 s on 4 vCPUs (Intel Xeon).", "Together these used 6.6 vCPU-minutes."]}}